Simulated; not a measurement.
{"series": "The resistance of the (32-51) twin boundary in hcp conductors", "what_changes": "the conductor, and with it any crystal structure and the boundary's lowest form, such as which element lies on its plane", "about": "These values are gathered from the members' own records, and the series may have further members that aren't given here. A pair of members is compared in the methods that have both. The methods disagree on it if two put it in opposite orders, each by more than any stated margin, and it's otherwise too close to tell if one is within that margin. Signs are counted likewise. A percentage is null where the mean size is within the margin. Agreement between methods doesn't show that they're right.", "quantities": [{"quantity": "the specific resistance at 300 K, in fΩ m²", "methods_and_checks": [{"for": ["Co (hcp)"], "about": "The resistance leaves out the perfect crystals' ballistic one. In a magnet each spin's resistance is found alone, and the two are combined in parallel. This method missed its lab check. As a share of what measured polycrystals show for each boundary crossed, which is itself uncertain by up to twofold, the median resistance of clean coincidence boundaries was about 90% in Al, 20% in Cu and 20% in Ni. Against less certain measurements it was about 50% in Au and 80% in Mo. Aluminium's coherent twin resisted 9 times as much as in its one measurement, in each of two programs. Earlier studies by this method missed too, as real boundaries in bulk metals resisted more than the calculated ones."}, {"for": ["Hf (hcp)"], "about": "Landauer transmission from plane-wave DFT, in r²SCAN, PBEsol, LAK (the meta-GGA of Lebeda, Aschebrock and Kümmel) and PBEsol+SOC (with spin–orbit coupling), across one flat, ordered boundary that r²SCAN relaxed from potentials' proposals. The resistance leaves out the perfect crystals' ballistic one. This method missed its lab check. As a share of what measured polycrystals show for each boundary crossed, which is itself uncertain by up to twofold, the median resistance of clean coincidence boundaries was about 90% in Al, 20% in Cu and 20% in Ni. Against less certain measurements it was about 50% in Au and 80% in Mo. Aluminium's coherent twin resisted 9 times as much as in its one measurement, in each of two programs. Earlier studies by this method missed too, as real boundaries in bulk metals resisted more than the calculated ones."}, {"for": ["Ru (hcp)", "Zr (hcp)"], "about": "Landauer transmission from plane-wave DFT, in r²SCAN, PBEsol and LAK (the meta-GGA of Lebeda, Aschebrock and Kümmel), across one flat, ordered boundary that r²SCAN relaxed from potentials' proposals. The resistance leaves out the perfect crystals' ballistic one. This method missed its lab check. As a share of what measured polycrystals show for each boundary crossed, which is itself uncertain by up to twofold, the median resistance of clean coincidence boundaries was about 90% in Al, 20% in Cu and 20% in Ni. Against less certain measurements it was about 50% in Au and 80% in Mo. Aluminium's coherent twin resisted 9 times as much as in its one measurement, in each of two programs. Earlier studies by this method missed too, as real boundaries in bulk metals resisted more than the calculated ones."}], "members": [{"member": "Co (hcp)"}, {"member": "Hf (hcp)", "r²SCAN": 1.98, "PBEsol": 1.93, "LAK": 2.09, "PBEsol+SOC": 2.03}, {"member": "Ru (hcp)", "r²SCAN": 0.517, "PBEsol": 0.517, "LAK": 0.525}, {"member": "Zr (hcp)", "r²SCAN": 2.14, "PBEsol": 2.11, "LAK": 2.13}]}]}